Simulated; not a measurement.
{"formula": "KNa(SH)2", "space_group": "C2/m", "property": "orbital make-up of the electronic states", "method": {"name": "r²SCAN+rVV10, with Löwdin's projections of the states", "program": "our DFT code", "known_error": "In our tests on 61 crystals, our DFT code and VASP agreed within 0.05 eV on a centre and 1 point on a share nine times in ten, but another choice of orbitals often changes a share by 10 to 60% of itself, and typically moves a centre by 0.1 eV, or by 0.3 for an early metal's d and 0.7 for a metal's p."}, "notes": ["Our DFT code projects the states on free atoms' orbitals, made orthogonal by Löwdin's method, and our own script averages over energy, so counts and shares are approximate.", "A shell's centre is the mean energy of the middle 80% of its filled states, over all its element's atoms, and its marks are the means around their 10% and 90% points. Its count includes its share of the bonds, so a formally empty shell has one too.", "Energies are from the valence-band top, and states are counted down to −12 eV, or −17 for K 3p and S 3p. A shell may have gaps between its marks, so its centre is a mean and needn't be a level. Weight in a distant band can pull a mark far out, and the centre too.", "The shares of the highest filled and the lowest empty state are means over any states that are degenerate with them. Those within 0.3 eV can differ, since a flatter band nearby can outweigh that state.", "The remaining notes are on the crystal's structure and ground state.", "The gap in r²SCAN+rVV10 is typically 20 to 30% too narrow, by our tests."], "caution": "Some of these results are doubtful; see the notes after them.", "values": {"filled_shells": {"K 3p": {"electrons_per_atom": 6.0, "centre_eV": -12.86, "lower_mark_eV": -13.1, "upper_mark_eV": -12.3}, "H 1s": {"electrons_per_atom": 0.6, "centre_eV": -5.3, "lower_mark_eV": -11.9, "upper_mark_eV": -3.7}, "S 3p": {"electrons_per_atom": 5.0, "centre_eV": -1.57, "lower_mark_eV": -4.6, "upper_mark_eV": -0.5}}, "shares_within_0.3_eV_of_the_valence_band_top_percent": {"S 3p": 98, "the rest": 2}, "shares_within_0.3_eV_of_the_conduction_band_bottom_percent": {"H 1s": 7, "S 3p": 6, "the rest": 86}, "shares_of_the_highest_filled_state_percent": {"S 3p": 99, "the rest": 1}, "shares_of_the_lowest_empty_state_percent": {"H 1s": 7, "S 3p": 3, "the rest": 90}}, "structure": {"cell": {"a": 6.579, "b": 4.416, "c": 7.865, "beta": 90.34}, "sites": [["K", "2a", 0, 0, 0], ["Na", "2c", 0, 0, 0.5], ["H", "4i", 0.4344, 0, 0.7127], ["S", "4i", 0.3611, 0, 0.2734]], "relaxed_in": "r²SCAN+rVV10", "starting_structure": "a calculated one from the Open Quantum Materials Database"}, "ground_state": {"method": "r²SCAN+rVV10", "program": "our DFT code", "energy_above_hull_meV_per_atom": 10, "magnetic_order": "none"}, "notes_on_the_results": {"notes": ["The highest energy at which K 3p holds most of the states is −12.70 eV, and the next band begins 0.05 eV above that.", "The rest of the states lies in shells that aren't named, such as most elements' outer s, or in no orbital, as between the atoms. At the conduction-band bottom it is so large that the named shells are a poor description. Most metals' empty p shells aren't projected on, so their neighbours' counts and shares take in part of that weight.", "The remaining notes are on the crystal's structure and ground state.", "The crystal's relaxation began in space group C2 with 6 atoms in the primitive cell, and ended within 0.03 Å of the higher symmetry of space group C2/m."]}, "run_times": {"this_property": ["Our DFT code, r²SCAN+rVV10 single point with density of states (6 atoms, 196 k-points, 1,575-point k-mesh for the density of states): 13 s on 16 vCPUs (Intel Xeon)."]}}